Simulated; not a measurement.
{"material": "amorphous Hf₀.₉Ti₀.₁O₂ on Ga₂AsSb", "family": "amorphous insulators on silicon, germanium and other cubic channels", "design": {"channel": "Ga2AsSb", "host": "Hf", "guest": "Ti", "share": 0.1, "nitrogen": 0}, "what": "one periodic stack of amorphous Hf₀.₉Ti₀.₁O₂ and Ga₂AsSb(001), with two interfaces", "formula": "Ga48Hf42Ti5As20O106Sb20", "method": "A stack is periodic, with two abrupt interfaces on Ga₂AsSb(001), and has no native oxide, interlayer, hydrogen or fixed charge. Both of the channel's faces end in Ga. The insulator has just enough extra anions to take the electrons of the faces' cut bonds. The channel is an unstrained, ordered cell of eight atoms, and not a random alloy. The insulator was melted and quenched between the faces by the learned potential PET-MAD, with every mass set to 25 u, under restraints that keep the channel whole, its back bonds free of anions, the anions apart and the film unpolarised. Then r²SCAN relaxed it for up to about eight steps at one k-point, with the channel's inner planes held, and lined up the two sides by the potentials at their atoms. The insulator's edges are medians over 6 cells of the glass alone, which PET-MAD quenched and r²SCAN relaxed. They are from PBE0 with 1/ε∞ of exact exchange, in one snapshot of PET-MAD's zero-point and 300 K vibrations. The channel's edges are HSE06's at r²SCAN's lattice, with the valence edge raised as spin–orbit coupling raises r²SCAN's. The code is our DFT code, but for the channel's lattice and spin–orbit shift and the glass's ε∞, which are VASP's.", "check_against_measurements": {"summary": "This method failed its check, against internal photoemission from one group on 12 channels and photoemission from seven groups on silicon. Between channels, a change in the insulator's conduction edge over the channel's valence edge was 0.68 eV off (root mean square), where 0.5 was allowed and predicting no change gives 0.70. A change of insulator was 0.69 eV off for electrons, against 0.64, and 0.87 for holes, against 0.92. Without silica, both were about twice as far off as predicting no change. Against internal photoemission, the conduction edges of insulators other than silica lay 0.5 eV too low on silicon, on average, and 0.5 eV too high on germanium. Barriers for holes were 0.7 eV too high on average, and Al₂O₃'s and HfO₂'s on silicon 0.9 to 2.3 eV too high. Nine of the alloy channels weren't compared, SiGe among them. The channel's gap, which the barrier for electrons subtracts, is unchecked, as are the density, the permittivity and the bonds.", "properties": {}}, "caveats": ["The potential feels no long-range field, and it sets where the ions near the interface end up, and so the interface's dipole. Melting eight pairs again in r²SCAN moved their mean barriers by up to 0.7 eV, and the standard errors leave that out.", "A stack has a gap if r²SCAN gives it over 0.3 eV at its one k-point. The others are averaged in, and the mean is unsound if they are the majority.", "By our own rule, a cell is partly crystallised if its cations' strongest Bragg peak is over half a perfect crystal's. Glassy ones have 0.15 to 0.4 of it, and some lie between.", "The hybrid's gaps of these glasses can miss those of real films by about 2 eV either way. Silica's is 9.9 eV against a measured 8.9 (Afanas'ev and Stesmans, 2000)."], "this_stack": {"electron_barrier_ev": 2.275, "hole_barrier_ev": 3.145, "r2scan_gap_at_one_k_point_ev": 1.136}, "mean_of_all_stacks": {"electron_barrier_ev": 2.221, "hole_barrier_ev": 3.198, "percent_with_a_gap": 100.0}, "partly_crystallised": false, "strongest_bragg_peak_of_the_cations": 0.251, "mean_atom_of_the_channel_faces": {"bonds_to_insulator_anions": 2.0, "bonds_to_insulator_cations": 0.125, "bonds_along_the_face": 0.0, "share_with_under_four_bonds": 0.0}, "largest_force_left_ev_angstrom": 0.173, "quench_ps": 13.8, "structure_from_learned_potential": {"lattice_angstrom": [[11.814, 0.0, 0.0], [0.0, 11.814, 0.0], [0.0, 0.0, 31.384]], "sites_fractional": [["Ga", 0.9794, 0.9375, 0.4763], ["Ga", 0.2098, 0.2803, 0.4696], ["Ga", 0.0279, 0.5196, 0.4633], ["Ga", 0.2293, 0.7266, 0.4725], ["Ga", 0.5204, 0.0216, 0.4592], ["Ga", 0.7474, 0.2182, 0.4805], ["Ga", 0.5578, 0.5463, 0.481], ["Ga", 0.7381, 0.7653, 0.4637], ["As", 0.1214, 0.3876, 0.4135], ["Sb", 0.3582, 0.1434, 0.4282], ["As", 0.1252, 0.8621, 0.4259], ["Sb", 0.389, 0.6226, 0.4292], ["As", 0.6384, 0.3755, 0.435], ["Sb", 0.8881, 0.1121, 0.4296], ["As", 0.626, 0.8847, 0.4162], ["Sb", 0.8706, 0.6272, 0.4227], ["Ga", 0.006, 0.2458, 0.3762], ["Ga", 0.2402, 0.002, 0.379], ["Ga", 0.0085, 0.7483, 0.3759], ["Ga", 0.2518, 0.5093, 0.3754], ["Ga", 0.5094, 0.2579, 0.3815], ["Ga", 0.7505, 0.0097, 0.3754], ["Ga", 0.5071, 0.7485, 0.3761], ["Ga", 0.7397, 0.4935, 0.3788], ["As", 0.125, 0.125, 0.3294], ["Sb", 0.375, 0.375, 0.3294], ["As", 0.125, 0.625, 0.3294], ["Sb", 0.375, 0.875, 0.3294], ["As", 0.625, 0.125, 0.3294], ["Sb", 0.875, 0.375, 0.3294], ["As", 0.625, 0.625, 0.3294], ["Sb", 0.875, 0.875, 0.3294], ["Ga", 0.0087, 0.0, 0.2823], ["Ga", 0.2413, 0.25, 0.2823], ["Ga", 0.0087, 0.5, 0.2823], ["Ga", 0.2413, 0.75, 0.2823], ["Ga", 0.5087, 0.0, 0.2823], ["Ga", 0.7413, 0.25, 0.2823], ["Ga", 0.5087, 0.5, 0.2823], ["Ga", 0.7413, 0.75, 0.2823], ["As", 0.125, 0.375, 0.2353], ["Sb", 0.375, 0.125, 0.2353], ["As", 0.125, 0.875, 0.2353], ["Sb", 0.375, 0.625, 0.2353], ["As", 0.625, 0.375, 0.2353], ["Sb", 0.875, 0.125, 0.2353], ["As", 0.625, 0.875, 0.2353], ["Sb", 0.875, 0.625, 0.2353], ["Ga", 0.0087, 0.25, 0.1882], ["Ga", 0.2413, 0.0, 0.1882], ["Ga", 0.0087, 0.75, 0.1882], ["Ga", 0.2413, 0.5, 0.1882], ["Ga", 0.5087, 0.25, 0.1882], ["Ga", 0.7413, 0.0, 0.1882], ["Ga", 0.5087, 0.75, 0.1882], ["Ga", 0.7413, 0.5, 0.1882], ["As", 0.125, 0.125, 0.1412], ["Sb", 0.375, 0.375, 0.1412], ["As", 0.125, 0.625, 0.1412], ["Sb", 0.375, 0.875, 0.1412], ["As", 0.625, 0.125, 0.1412], ["Sb", 0.875, 0.375, 0.1412], ["As", 0.625, 0.625, 0.1412], ["Sb", 0.875, 0.875, 0.1412], ["Ga", 0.013, 0.9973, 0.0931], ["Ga", 0.2435, 0.2443, 0.0918], ["Ga", 0.014, 0.4971, 0.0919], ["Ga", 0.2354, 0.7529, 0.0902], ["Ga", 0.5095, 0.0004, 0.0907], ["Ga", 0.7413, 0.2479, 0.0947], ["Ga", 0.5032, 0.5077, 0.095], ["Ga", 0.7404, 0.7507, 0.0948], ["As", 0.1173, 0.3576, 0.0452], ["Sb", 0.3767, 0.1221, 0.0393], ["As", 0.1205, 0.8848, 0.0381], ["Sb", 0.3705, 0.6249, 0.0443], ["As", 0.6266, 0.382, 0.0514], ["Sb", 0.875, 0.1195, 0.049], ["As", 0.634, 0.8732, 0.0447], ["Sb", 0.8825, 0.6405, 0.047], ["Ga", 0.9959, 0.2213, 0.9916], ["Ga", 0.2116, 0.0339, 0.9865], ["Ga", 0.9689, 0.7919, 0.9905], ["Ga", 0.2634, 0.4565, 0.0047], ["Ga", 0.5032, 0.2806, 0.0016], ["Ga", 0.7689, 0.9853, 0.9963], ["Ga", 0.5208, 0.7431, 0.0004], ["Ga", 0.7279, 0.5241, 0.0089], ["O", 0.516, 0.0488, 0.8933], ["O", 0.0489, 0.4275, 0.7663], ["O", 0.1206, 0.3808, 0.5806], ["Hf", 0.3653, 0.1625, 0.599], ["Hf", 0.185, 0.812, 0.8446], ["O", 0.2498, 0.3968, 0.5061], ["Hf", 0.7437, 0.2134, 0.9279], ["Hf", 0.6553, 0.5359, 0.6492], ["O", 0.5043, 0.8002, 0.7111], ["Hf", 0.093, 0.9927, 0.5886], ["O", 0.6086, 0.6034, 0.7094], ["Hf", 0.3535, 0.9186, 0.5528], ["O", 0.0138, 0.48, 0.8947], ["O", 0.4635, 0.4265, 0.708], ["Hf", 0.7145, 0.6911, 0.8433], ["Ti", 0.8537, 0.8733, 0.5539], ["O", 0.8501, 0.8458, 0.4928], ["O", 0.6457, 0.5749, 0.8007], ["Hf", 0.9477, 0.6354, 0.6202], ["O", 0.852, 0.1018, 0.8905], ["O", 0.0894, 0.2163, 0.4961], ["O", 0.6896, 0.2438, 0.8622], ["O", 0.6064, 0.6127, 0.9847], ["Hf", 0.0273, 0.0184, 0.7764], ["O", 0.9972, 0.1877, 0.7927], ["O", 0.6244, 0.1141, 0.4924], ["O", 0.192, 0.5179, 0.96], ["O", 0.1026, 0.1305, 0.968], ["Hf", 0.8452, 0.1286, 0.5897], ["Hf", 0.3143, 0.0752, 0.7808], ["Hf", 0.9764, 0.4708, 0.8289], ["O", 0.3157, 0.4241, 0.6308], ["O", 0.4574, 0.5084, 0.9099], ["O", 0.9805, 0.6948, 0.9451], ["Hf", 0.4071, 0.6503, 0.8532], ["Hf", 0.1984, 0.5463, 0.7649], ["O", 0.4799, 0.9466, 0.5094], ["O", 0.4132, 0.2858, 0.5632], ["O", 0.7465, 0.6806, 0.9087], ["O", 0.0452, 0.626, 0.7374], ["O", 0.7668, 0.2631, 0.7777], ["O", 0.3231, 0.9956, 0.6589], ["Ti", 0.1704, 0.4896, 0.5386], ["O", 0.6209, 0.2035, 0.7076], ["Hf", 0.6158, 0.0197, 0.5479], ["Hf", 0.9219, 0.5062, 0.7262], ["O", 0.6669, 0.6756, 0.6152], ["O", 0.2821, 0.3721, 0.8919], ["O", 0.5942, 0.3927, 0.6087], ["O", 0.2213, 0.2088, 0.6296], ["O", 0.6649, 0.1492, 0.5899], ["O", 0.4583, 0.2811, 0.8683], ["O", 0.1522, 0.0937, 0.7431], ["O", 0.1704, 0.9555, 0.8071], ["Ti", 0.058, 0.7671, 0.7117], ["O", 0.3528, 0.9298, 0.7465], ["O", 0.8824, 0.0768, 0.7308], ["O", 0.8091, 0.8411, 0.8582], ["O", 0.9076, 0.9637, 0.6073], ["Hf", 0.4195, 0.9206, 0.9116], ["Hf", 0.4795, 0.2717, 0.7326], ["O", 0.6415, 0.6803, 0.4979], ["Hf", 0.1292, 0.2737, 0.762], ["Hf", 0.1583, 0.3783, 0.647], ["Hf", 0.6867, 0.7672, 0.717], ["O", 0.3995, 0.5036, 0.8193], ["O", 0.0535, 0.8686, 0.8788], ["O", 0.0734, 0.0212, 0.6558], ["Hf", 0.2528, 0.703, 0.5902], ["O", 0.7736, 0.4934, 0.9527], ["Hf", 0.8874, 0.5849, 0.9169], ["O", 0.6917, 0.0734, 0.8146], ["O", 0.8806, 0.7372, 0.5763], ["O", 0.376, 0.361, 0.9772], ["O", 0.571, 0.3821, 0.7763], ["O", 0.7262, 0.3633, 0.6687], ["Hf", 0.6184, 0.2464, 0.6392], ["Hf", 0.5472, 0.1404, 0.8432], ["O", 0.007, 0.479, 0.6516], ["O", 0.8165, 0.5122, 0.6101], ["O", 0.4573, 0.7055, 0.7949], ["O", 0.0114, 0.9246, 0.5355], ["O", 0.3531, 0.8318, 0.8607], ["O", 0.2474, 0.6555, 0.881], ["Hf", 0.0027, 0.2902, 0.541], ["O", 0.1328, 0.2701, 0.6975], ["Hf", 0.9, 0.975, 0.6762], ["Hf", 0.6233, 0.5637, 0.9217], ["O", 0.2504, 0.056, 0.5629], ["O", 0.985, 0.8943, 0.7326], ["Hf", 0.3272, 0.3422, 0.8286], ["O", 0.1999, 0.495, 0.6941], ["Hf", 0.2095, 0.1093, 0.6813], ["O", 0.184, 0.6946, 0.8004], ["O", 0.1005, 0.626, 0.5892], ["O", 0.2257, 0.2053, 0.8122], ["Hf", 0.8385, 0.1739, 0.829], ["Hf", 0.5832, 0.7082, 0.5638], ["Hf", 0.4949, 0.8658, 0.7776], ["O", 0.1984, 0.8078, 0.7097], ["O", 0.6421, 0.9171, 0.7494], ["O", 0.7908, 0.0252, 0.5429], ["O", 0.7756, 0.7566, 0.7719], ["O", 0.3045, 0.5562, 0.5616], ["O", 0.4382, 0.2143, 0.7939], ["O", 0.8777, 0.9052, 0.9596], ["O", 0.5594, 0.6749, 0.8764], ["O", 0.879, 0.3428, 0.8431], ["O", 0.5277, 0.5443, 0.5399], ["Hf", 0.7521, 0.9166, 0.8004], ["Hf", 0.7115, 0.4108, 0.8148], ["O", 0.3501, 0.5985, 0.7383], ["O", 0.8098, 0.1254, 0.6559], ["Hf", 0.4404, 0.4447, 0.5829], ["O", 0.7813, 0.8593, 0.6796], ["O", 0.2703, 0.3795, 0.7664], ["O", 0.313, 0.7002, 0.6506], ["O", 0.1401, 0.6065, 0.4911], ["O", 0.485, 0.8127, 0.9504], ["O", 0.8835, 0.607, 0.85], ["O", 0.6901, 0.4792, 0.8726], ["Hf", 0.1807, 0.5086, 0.8997], ["O", 0.6993, 0.0827, 0.9598], ["O", 0.4699, 0.0277, 0.5845], ["O", 0.8783, 0.2672, 0.9565], ["O", 0.0117, 0.4483, 0.5151], ["O", 0.903, 0.2927, 0.6045], ["Hf", 0.7943, 0.2204, 0.7178], ["O", 0.2106, 0.8653, 0.596], ["O", 0.0162, 0.138, 0.5737], ["O", 0.6182, 0.8378, 0.8258], ["O", 0.2894, 0.979, 0.9403], ["O", 0.8425, 0.4874, 0.7806], ["O", 0.4516, 0.0096, 0.8116], ["O", 0.3444, 0.1633, 0.7246], ["O", 0.4862, 0.5603, 0.6312], ["O", 0.9994, 0.7613, 0.6587], ["Hf", 0.5097, 0.5446, 0.7625], ["Hf", 0.9068, 0.9341, 0.8939], ["Ti", 0.4329, 0.3615, 0.9199], ["O", 0.9083, 0.3432, 0.704], ["O", 0.4343, 0.7789, 0.5791], ["Ti", 0.8708, 0.3966, 0.6425], ["O", 0.8377, 0.2449, 0.5282], ["O", 0.8237, 0.5914, 0.6851], ["O", 0.5738, 0.299, 0.9458], ["O", 0.1587, 0.4707, 0.8305], ["Hf", 0.3505, 0.8492, 0.6882], ["O", 0.6727, 0.8563, 0.5561], ["Hf", 0.3591, 0.5428, 0.6769], ["O", 0.9037, 0.0014, 0.8198], ["O", 0.4593, 0.2174, 0.6494], ["O", 0.2702, 0.7899, 0.5232]]}, "structure_after_r2scan": {"lattice_angstrom": [[11.814, 0.0, 0.0], [0.0, 11.814, 0.0], [0.0, 0.0, 31.384]], "sites_fractional": [["Ga", 0.9706, 0.9378, 0.4778], ["Ga", 0.2028, 0.2821, 0.4714], ["Ga", 0.0194, 0.52, 0.4623], ["Ga", 0.2212, 0.7268, 0.4723], ["Ga", 0.5131, 0.0192, 0.4595], ["Ga", 0.7388, 0.2161, 0.4799], ["Ga", 0.5491, 0.5454, 0.4791], ["Ga", 0.7335, 0.7662, 0.4647], ["As", 0.117, 0.3876, 0.414], ["Sb", 0.3532, 0.1447, 0.4297], ["As", 0.1173, 0.8631, 0.4266], ["Sb", 0.3833, 0.6251, 0.4291], ["As", 0.6337, 0.3765, 0.4352], ["Sb", 0.8828, 0.1107, 0.4301], ["As", 0.6225, 0.8858, 0.4167], ["Sb", 0.8647, 0.6292, 0.4226], ["Ga", 0.0035, 0.2433, 0.3765], ["Ga", 0.2383, 0.0018, 0.3794], ["Ga", 0.0062, 0.7469, 0.3757], ["Ga", 0.2501, 0.5076, 0.3756], ["Ga", 0.5066, 0.2566, 0.3816], ["Ga", 0.7488, 0.0083, 0.3752], ["Ga", 0.5054, 0.7475, 0.3761], ["Ga", 0.7374, 0.4929, 0.3783], ["As", 0.125, 0.125, 0.3294], ["Sb", 0.375, 0.375, 0.3294], ["As", 0.125, 0.625, 0.3294], ["Sb", 0.375, 0.875, 0.3294], ["As", 0.625, 0.125, 0.3294], ["Sb", 0.875, 0.375, 0.3294], ["As", 0.625, 0.625, 0.3294], ["Sb", 0.875, 0.875, 0.3294], ["Ga", 0.0087, 0.0, 0.2823], ["Ga", 0.2413, 0.25, 0.2823], ["Ga", 0.0087, 0.5, 0.2823], ["Ga", 0.2413, 0.75, 0.2823], ["Ga", 0.5087, 0.0, 0.2823], ["Ga", 0.7413, 0.25, 0.2823], ["Ga", 0.5087, 0.5, 0.2823], ["Ga", 0.7413, 0.75, 0.2823], ["As", 0.125, 0.375, 0.2353], ["Sb", 0.375, 0.125, 0.2353], ["As", 0.125, 0.875, 0.2353], ["Sb", 0.375, 0.625, 0.2353], ["As", 0.625, 0.375, 0.2353], ["Sb", 0.875, 0.125, 0.2353], ["As", 0.625, 0.875, 0.2353], ["Sb", 0.875, 0.625, 0.2353], ["Ga", 0.0087, 0.25, 0.1882], ["Ga", 0.2413, 0.0, 0.1882], ["Ga", 0.0087, 0.75, 0.1882], ["Ga", 0.2413, 0.5, 0.1882], ["Ga", 0.5087, 0.25, 0.1882], ["Ga", 0.7413, 0.0, 0.1882], ["Ga", 0.5087, 0.75, 0.1882], ["Ga", 0.7413, 0.5, 0.1882], ["As", 0.125, 0.125, 0.1412], ["Sb", 0.375, 0.375, 0.1412], ["As", 0.125, 0.625, 0.1412], ["Sb", 0.375, 0.875, 0.1412], ["As", 0.625, 0.125, 0.1412], ["Sb", 0.875, 0.375, 0.1412], ["As", 0.625, 0.625, 0.1412], ["Sb", 0.875, 0.875, 0.1412], ["Ga", 0.0149, 0.9953, 0.0935], ["Ga", 0.245, 0.2422, 0.0926], ["Ga", 0.0154, 0.4964, 0.0921], ["Ga", 0.2385, 0.7499, 0.0901], ["Ga", 0.5122, 0.9972, 0.0914], ["Ga", 0.7423, 0.2468, 0.0949], ["Ga", 0.505, 0.5072, 0.0947], ["Ga", 0.7438, 0.7472, 0.0948], ["As", 0.1183, 0.3552, 0.0462], ["Sb", 0.3793, 0.1194, 0.041], ["As", 0.1241, 0.8827, 0.0389], ["Sb", 0.3734, 0.6222, 0.0432], ["As", 0.6304, 0.3825, 0.051], ["Sb", 0.8755, 0.1168, 0.0503], ["As", 0.6374, 0.8708, 0.0456], ["Sb", 0.885, 0.637, 0.0461], ["Ga", 0.9984, 0.2215, 0.9945], ["Ga", 0.215, 0.034, 0.9895], ["Ga", 0.9733, 0.7907, 0.991], ["Ga", 0.2668, 0.4508, 0.0058], ["Ga", 0.5053, 0.2765, 0.0038], ["Ga", 0.7736, 0.9797, 0.9976], ["Ga", 0.5272, 0.7401, 0.0008], ["Ga", 0.7314, 0.5219, 0.0064], ["O", 0.5204, 0.0528, 0.8922], ["O", 0.066, 0.4249, 0.7689], ["O", 0.1021, 0.3859, 0.5816], ["Hf", 0.3534, 0.1646, 0.5975], ["Hf", 0.1963, 0.8251, 0.849], ["O", 0.2368, 0.3991, 0.5091], ["Hf", 0.7464, 0.2102, 0.9307], ["Hf", 0.6253, 0.5342, 0.6466], ["O", 0.485, 0.8023, 0.7071], ["Hf", 0.0826, 0.0022, 0.5892], ["O", 0.6337, 0.6147, 0.7064], ["Hf", 0.3413, 0.9228, 0.5514], ["O", 0.0215, 0.486, 0.8942], ["O", 0.4753, 0.4457, 0.7013], ["Hf", 0.7212, 0.7019, 0.8429], ["Ti", 0.8425, 0.8776, 0.5564], ["O", 0.8444, 0.8436, 0.496], ["O", 0.6622, 0.5948, 0.7934], ["Hf", 0.9472, 0.6512, 0.6276], ["O", 0.8646, 0.1094, 0.892], ["O", 0.0799, 0.2188, 0.4973], ["O", 0.6975, 0.2363, 0.8665], ["O", 0.6137, 0.6139, 0.9829], ["Hf", 0.0365, 0.023, 0.7795], ["O", 0.0072, 0.1927, 0.7939], ["O", 0.6167, 0.1122, 0.4931], ["O", 0.1948, 0.5113, 0.9612], ["O", 0.1039, 0.1281, 0.9715], ["Hf", 0.8337, 0.1358, 0.5912], ["Hf", 0.3266, 0.0794, 0.7807], ["Hf", 0.9836, 0.4785, 0.8289], ["O", 0.303, 0.4242, 0.6305], ["O", 0.4685, 0.4988, 0.9166], ["O", 0.9862, 0.6928, 0.9459], ["Hf", 0.4033, 0.6684, 0.847], ["Hf", 0.2188, 0.5523, 0.7721], ["O", 0.4732, 0.9419, 0.5094], ["O", 0.3998, 0.2884, 0.5617], ["O", 0.7504, 0.6834, 0.9074], ["O", 0.0713, 0.634, 0.7494], ["O", 0.7631, 0.2731, 0.7792], ["O", 0.3163, 0.0055, 0.6569], ["Ti", 0.1541, 0.4952, 0.539], ["O", 0.6088, 0.2125, 0.7089], ["Hf", 0.6061, 0.0205, 0.5485], ["Hf", 0.964, 0.5061, 0.7251], ["O", 0.647, 0.6649, 0.6083], ["O", 0.2908, 0.377, 0.8911], ["O", 0.5746, 0.3945, 0.6082], ["O", 0.211, 0.2131, 0.6293], ["O", 0.6529, 0.1488, 0.5925], ["O", 0.4689, 0.2823, 0.8688], ["O", 0.1578, 0.0961, 0.7442], ["O", 0.1807, 0.9637, 0.8098], ["Ti", 0.0595, 0.7695, 0.7159], ["O", 0.3591, 0.9465, 0.7425], ["O", 0.873, 0.083, 0.7342], ["O", 0.8073, 0.8537, 0.8607], ["O", 0.9018, 0.9745, 0.6092], ["Hf", 0.4278, 0.9274, 0.9151], ["Hf", 0.4716, 0.2919, 0.7327], ["O", 0.6328, 0.6791, 0.4966], ["Hf", 0.1437, 0.2734, 0.7628], ["Hf", 0.1478, 0.3775, 0.6461], ["Hf", 0.7497, 0.7461, 0.7212], ["O", 0.3944, 0.5166, 0.8175], ["O", 0.0579, 0.8745, 0.8808], ["O", 0.0698, 0.0297, 0.6578], ["Hf", 0.2352, 0.7116, 0.5899], ["O", 0.7749, 0.4919, 0.9492], ["Hf", 0.8921, 0.5869, 0.9164], ["O", 0.702, 0.0798, 0.8124], ["O", 0.8732, 0.7502, 0.5852], ["O", 0.376, 0.3519, 0.9788], ["O", 0.5707, 0.4037, 0.7738], ["O", 0.7098, 0.3699, 0.6698], ["Hf", 0.6045, 0.2498, 0.64], ["Hf", 0.5583, 0.1428, 0.8426], ["O", 0.9968, 0.4819, 0.6551], ["O", 0.8026, 0.5373, 0.6285], ["O", 0.4686, 0.7162, 0.7896], ["O", 0.0007, 0.9331, 0.5372], ["O", 0.3604, 0.8475, 0.8635], ["O", 0.2593, 0.6635, 0.8864], ["Hf", 0.9894, 0.2942, 0.5402], ["O", 0.1254, 0.2739, 0.6984], ["Hf", 0.9037, 0.989, 0.6785], ["Hf", 0.6265, 0.5659, 0.9188], ["O", 0.2384, 0.0623, 0.5615], ["O", 0.9918, 0.9053, 0.7341], ["Hf", 0.3443, 0.3458, 0.8295], ["O", 0.1869, 0.4954, 0.6948], ["Hf", 0.2079, 0.1158, 0.6818], ["O", 0.2332, 0.7046, 0.807], ["O", 0.0864, 0.6279, 0.5902], ["O", 0.2395, 0.2117, 0.8139], ["Hf", 0.8441, 0.1818, 0.8308], ["Hf", 0.5647, 0.7122, 0.5599], ["Hf", 0.5082, 0.8709, 0.7681], ["O", 0.1995, 0.8111, 0.7181], ["O", 0.6659, 0.8973, 0.7447], ["O", 0.7807, 0.0278, 0.5458], ["O", 0.8168, 0.7649, 0.7789], ["O", 0.2875, 0.5628, 0.5622], ["O", 0.4521, 0.2224, 0.7932], ["O", 0.8841, 0.9041, 0.9607], ["O", 0.5573, 0.6728, 0.8725], ["O", 0.8817, 0.3527, 0.8414], ["O", 0.5098, 0.5456, 0.5372], ["Hf", 0.7626, 0.9234, 0.7996], ["Hf", 0.7225, 0.4307, 0.8085], ["O", 0.3546, 0.6009, 0.7363], ["O", 0.8052, 0.1344, 0.6582], ["Hf", 0.4208, 0.4486, 0.58], ["O", 0.8075, 0.8555, 0.6798], ["O", 0.2891, 0.3822, 0.7657], ["O", 0.2926, 0.7042, 0.6507], ["O", 0.1291, 0.6084, 0.4911], ["O", 0.4963, 0.8171, 0.9519], ["O", 0.8884, 0.6113, 0.8497], ["O", 0.6905, 0.4873, 0.8664], ["Hf", 0.1897, 0.5146, 0.9008], ["O", 0.7052, 0.0736, 0.9597], ["O", 0.4575, 0.0318, 0.5829], ["O", 0.8785, 0.2672, 0.9604], ["O", 0.9983, 0.4518, 0.5147], ["O", 0.8747, 0.3091, 0.6028], ["Hf", 0.7837, 0.2247, 0.7195], ["O", 0.1993, 0.8748, 0.5963], ["O", 0.0054, 0.1517, 0.578], ["O", 0.6266, 0.842, 0.8212], ["O", 0.2953, 0.9821, 0.9432], ["O", 0.8624, 0.4965, 0.7761], ["O", 0.4685, 0.0137, 0.8067], ["O", 0.3398, 0.1798, 0.7257], ["O", 0.4628, 0.568, 0.6278], ["O", 0.0336, 0.7693, 0.6591], ["Hf", 0.5214, 0.5643, 0.7566], ["Hf", 0.9111, 0.9419, 0.8954], ["Ti", 0.4378, 0.3549, 0.9224], ["O", 0.8957, 0.3495, 0.705], ["O", 0.4181, 0.7845, 0.579], ["Ti", 0.8549, 0.4002, 0.6463], ["O", 0.8262, 0.2435, 0.5282], ["O", 0.8844, 0.6448, 0.6998], ["O", 0.5768, 0.2882, 0.9486], ["O", 0.1659, 0.4861, 0.8319], ["Hf", 0.3399, 0.855, 0.6865], ["O", 0.6639, 0.8569, 0.5563], ["Hf", 0.3412, 0.5491, 0.6751], ["O", 0.9126, 0.0076, 0.8223], ["O", 0.4469, 0.2192, 0.6483], ["O", 0.2532, 0.7942, 0.5234]]}, "definitions": "The barrier for holes is the channel's valence edge less the insulator's, and that for electrons is the insulator's conduction edge less the channel's. By our own rule, the glass's valence edge passes over one filled level for every 20 anions, which in oxides usually puts it 0.2 to 0.7 eV under the highest, and with nitrogen can put it further. Its conduction edge passes over up to as many empty levels that are spread over fewer than ten atoms.", "run_times": ["r²SCAN and HSE06 on the channel's crystal in our DFT code (8 atoms): 91 s on 16 vCPUs (AMD EPYC).", "melt, quench and vibrations of the glass with PET-MAD, 6 runs (99 atoms): 1,401 to 1,451 s each on 4 vCPUs (AMD EPYC).", "r²SCAN relaxation of the glass in our DFT code, 6 runs (99 atoms): 182 to 562 s each on 16 vCPUs (AMD EPYC).", "levels of the glass in our DFT code, once with HSE06 and twice with dielectric-dependent PBE0, 6 runs (99 atoms): 435 to 839 s each on 16 vCPUs (AMD EPYC, Intel Xeon).", "melt and quench of the insulator on the channel with PET-MAD, 10 runs (241 atoms): 654 to 1,699 s each on 16 vCPUs (AMD EPYC, Intel Xeon).", "r²SCAN relaxation of the stack in our DFT code, 10 runs (241 atoms): 310 to 653 s each on 16 vCPUs (AMD EPYC, Intel Xeon)."]}